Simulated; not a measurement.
{"formula": "K(HF)(H2PO4)", "space_group": "P2_1/c", "property": "elastic stiffness", "method": {"name": "r²SCAN, from the stresses under strains of about 1% with the atoms relaxed, at 0 K", "program": "dft", "known_error": "In our tests of r²SCAN on semiconductors and insulators without moments, the bulk modulus was typically 6% from the measured one (167 crystals), and the shear modulus 4%, mostly too high (57)."}, "notes": ["The constants are the independent ones, in Voigt's notation, with x along a and y in the plane of a and b.", "The first three moduli are a polycrystal's, as Hill's means of Reuss's and Voigt's bounds, and they give the sound speeds and the Debye temperature. The hydrostatic bulk modulus is a single crystal's, in the limit of zero pressure. The minimum conductivity is Cahill's estimate of what vibrations alone would carry in the same solid fully disordered, at high temperature, and isn't the crystal's.", "An elastically stable crystal can still have unstable vibrations.", "The remaining notes are on the crystal's structure and ground state.", "The gap in r²SCAN is typically 20 to 30% too narrow, by our tests."], "structure": {"cell": {"a": 6.166, "b": 12.117, "c": 6.985, "beta": 115.51}, "sites": [["K", "4e", 0.1417, 0.1326, 0.386], ["H", "4e", 0.0264, 0.6139, 0.7045], ["H", "4e", 0.4558, 0.7075, 0.2823], ["H", "4e", 0.4711, 0.5192, 0.3106], ["P", "4e", 0.3496, 0.6407, 0.5927], ["O", "4e", 0.0995, 0.6671, 0.5687], ["O", "4e", 0.3667, 0.6208, 0.3856], ["O", "4e", 0.4456, 0.5366, 0.7411], ["O", "4e", 0.475, 0.2386, 0.7889], ["F", "4e", 0.0262, 0.0752, 0.6934]], "relaxed_in": "r²SCAN", "starting_structure": "a measured one from the Crystallography Open Database"}, "values": {"bulk_modulus_GPa": 22.3, "shear_modulus_GPa": 9.7, "young_modulus_GPa": 25.4, "poisson_ratio": 0.31, "elastically_stable": true, "elastic_constants_GPa": {"C11": 31.4, "C12": 15.2, "C13": 18.4, "C22": 36.0, "C23": 19.5, "C33": 35.2, "C44": 14.3, "C55": 12.5, "C66": 11.8, "C15": -4.0, "C25": -7.9, "C35": 1.8, "C46": -5.4}, "density_g_per_cm3": 2.2, "hydrostatic_bulk_modulus_GPa": 21.4, "bulk_modulus_bounds_GPa": [21.4, 23.2], "shear_modulus_bounds_GPa": [8.4, 11.0], "universal_anisotropy_index": 1.7, "bulk_over_shear_modulus": 2.3, "young_moduli_along_x_y_z_GPa": [19.7, 18.7, 16.7], "linear_compressibilities_along_x_y_z_per_TPa": [21.6, 20.1, 5.04], "longitudinal_sound_speed_km_per_s": 4.0, "transverse_sound_speed_km_per_s": 2.1, "mean_sound_speed_km_per_s": 2.35, "debye_temperature_K": 307, "minimum_lattice_thermal_conductivity_W_per_m_K": 0.88}, "ground_state": {"method": "r²SCAN", "program": "dft", "energy_above_hull_meV_per_atom": 0, "magnetic_order": "none"}, "run_times": {"this_property": ["r²SCAN relaxation in a fixed cell for the elastic constants, 9 runs (40 atoms, 40 k-points): from 15 s (4 steps) to 58 s (9 steps) on 16 vCPUs (AMD EPYC), summing to 5.0 min."]}}